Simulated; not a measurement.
{"formula": "Ti3Se2S4", "space_group": "P3m1", "property": "orbital make-up of the electronic states", "method": {"name": "r²SCAN+rVV10, with Löwdin's projections of the states", "program": "our DFT code", "known_error": "In our tests on 61 crystals, our DFT code and VASP agreed within 0.05 eV on a centre and 1 point on a share nine times in ten, but another choice of orbitals often changes a share by 10 to 60% of itself, and typically moves a centre by 0.1 eV, or by 0.3 for an early metal's d and 0.7 for a metal's p."}, "notes": ["Our DFT code projects the states on free atoms' orbitals, made orthogonal by Löwdin's method, and our own script averages over energy, so counts and shares are approximate.", "A shell's centre is the mean energy of the middle 80% of its filled states, over all its element's atoms, and its marks are the means around their 10% and 90% points. Its count includes its share of the bonds, so a formally empty shell has one too.", "Energies are from the Fermi level, and states are counted down to −17 eV. A shell may have gaps between its marks, so its centre is a mean and needn't be a level. Weight in a distant band can pull a mark far out, and the centre too.", "Densities of states are of both spins, and are converged to about 5%, except beside narrow peaks and in dips. Those at the Fermi level are averaged over about 0.1 eV, so beside a steep edge they take in its tail.", "The rest of the states lies in shells that aren't named, such as most elements' outer s, or in no orbital, as between the atoms. Most metals' empty p shells aren't projected on, so their neighbours' counts and shares take in part of that weight.", "These states are calculated without spin–orbit coupling, which would split Se 4p."], "structure": {"cell": {"a": 3.452, "c": 17.617}, "sites": [["Ti", "1a", 0, 0, 0], ["Ti", "1a", 0, 0, 0.3212], ["Ti", "1a", 0, 0, 0.6595], ["Se", "1b", "1/3", "2/3", 0.412], ["Se", "1b", "1/3", "2/3", 0.7502], ["S", "1b", "1/3", "2/3", 0.079], ["S", "1c", "2/3", "1/3", 0.2451], ["S", "1c", "2/3", "1/3", 0.5831], ["S", "1c", "2/3", "1/3", 0.9211]], "relaxed_in": "r²SCAN+rVV10", "starting_structure": "a calculated one from the Materials Project"}, "values": {"filled_shells": {"Ti 3d": {"electrons_per_atom": 2.6, "centre_eV": null, "lower_mark_eV": null, "upper_mark_eV": -1.6}, "Se 4p": {"electrons_per_atom": 4.4, "centre_eV": -2.88, "lower_mark_eV": -4.9, "upper_mark_eV": -1.2}, "S 3p": {"electrons_per_atom": 4.6, "centre_eV": -3.37, "lower_mark_eV": -5.0, "upper_mark_eV": -1.6}}, "states_at_the_fermi_level_per_eV_per_atom": 0.12, "mean_states_per_eV_per_atom_in_ranges_from_the_fermi_level": {"−1.5 to 0 eV": 0.28, "−0.3 to 0 eV": 0.055, "0 to 0.3 eV": 0.33, "0 to 1.5 eV": 0.82}, "shares_at_the_fermi_level_percent": {"Ti 3d": 69, "S 3p": 15, "Se 4p": 12, "the rest": 4}, "states_at_the_fermi_level_per_eV_per_atom_of_its_element": {"Ti 3d": 0.24, "Se 4p": 0.062, "S 3p": 0.04}}, "ground_state": {"method": "r²SCAN+rVV10", "program": "our DFT code", "energy_above_hull_meV_per_atom": 2, "magnetic_order": "none"}, "notes_on_the_results": {"notes": ["Part of Ti 3d lies far down, among the s bands, which pull its lower mark down to −8.0 eV, and can pull its centre too, which comes out at −3.37 eV, so neither is given as a value.", "Within 1.5 eV of the Fermi level the density of states, per eV and atom and averaged over about 0.1 eV, is highest (2.17) at the upper end of that range. Within 1.5 eV of the Fermi level it is lowest (0.050) at −0.15 eV."]}, "run_times": {"this_property": ["Our DFT code, r²SCAN+rVV10 single point with density of states (9 atoms, 432 k-points, 1,936-point k-mesh for the density of states): 31 s on 16 vCPUs (AMD EPYC)."]}}